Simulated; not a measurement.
{"material": "amorphous Zr₀.₆Si₀.₄O₂ on 4H-SiC", "family": "amorphous insulators on GaN and silicon carbide", "design": {"channel": "4H-SiC", "host": "Zr", "guest": "Si", "share": 0.4, "nitrogen": 0}, "what": "one cell of amorphous Zr₀.₆Si₀.₄O₂", "formula": "Zr21O70Si14", "method": "Quenched from the melt with the learned potential PET-MAD, which also gave the vibrations, and relaxed with its cell in r²SCAN (our DFT code). The gap with vibrations is from one snapshot, so its difference from the gap at rest is noisy. A gap is at Γ. It passes over one filled level for every 20 anions, and up to as many empty ones that are spread over fewer than ten atoms. The optical permittivity is from r²SCAN in VASP.", "check_against_measurements": {"summary": "Barriers for holes were compared with 18 photoemission values from three groups, mostly of simple oxides on GaN. A change of insulator within one group's values was 0.63 eV off, against 1.03 eV for predicting no change, but among the metal oxides alone it was hardly better than predicting no change. Barriers for electrons failed the same check (1.6 eV off, no better than no change), and oxynitrides, the interface's own dipole and the other properties are unchecked.", "properties": {"barrier for holes": {"bar": "missed, with an error in a change of 0.63 eV, where 0.5 was allowed and predicting no change gives 1.03", "least_change_taken_as_resolved": "0.65 eV"}}, "failed": {"barrier for electrons": "an error in a change of 1.63 eV, against a bar of 0.50 and 1.60 for predicting no change"}}, "known_limit": "Against 12 measured cases on GaN and SiC, ten of this method's conduction edges were within about 0.8 eV, as often high as low. MgO's was about 3 eV too low, and that of an oxide of Al and Ti 1.5 eV too high. So a change in the barrier for electrons between insulators was no better than predicting none.", "caveats": ["By our own rule, a cell is partly crystallised if its cations' strongest Bragg peak is over half a perfect crystal's. Glassy ones have 0.15 to 0.4 of it, and some lie between.", "The hybrid's gaps of these glasses can miss those of real films by about 2 eV either way. Silica's is 9.9 eV against a measured 8.9 (Afanas'ev and Stesmans, 2000), and MgO's barriers on GaN are 2.3 eV for holes and 0.1 for electrons, against a measured 1.2 and 2.8 (Supardan and colleagues, 2019)."], "quench_ps": 13.8, "partly_crystallised": false, "density_g_cm3": 3.831, "optical_permittivity_zz": 3.272, "gap_ev": {"r2scan": 4.555, "hse06": 5.686, "dielectric_dependent_pbe0": 7.008, "dielectric_dependent_pbe0_with_vibrations": 6.639}, "cations": {"Si": {"anions_around": 4.0, "median_bond_angstrom": 1.623}, "Zr": {"anions_around": 6.048, "median_bond_angstrom": 2.119}}, "largest_force_left_ev_angstrom": 0.045, "structure_from_learned_potential": {"lattice_angstrom": [[11.578, 0.0, 0.0], [0.0, 11.578, 0.0], [0.0, 0.0, 11.578]], "sites_fractional": [["O", 0.4097, 0.704, 0.164], ["Si", 0.3472, 0.6363, 0.2685], ["Zr", 0.9092, 0.8832, 0.8332], ["O", 0.888, 0.3782, 0.0048], ["Si", 0.6577, 0.8897, 0.4687], ["O", 0.8416, 0.5925, 0.9462], ["O", 0.8945, 0.6611, 0.3862], ["Si", 0.6091, 0.1861, 0.2971], ["O", 0.4394, 0.339, 0.8896], ["O", 0.6279, 0.5372, 0.6158], ["Zr", 0.3674, 0.8012, 0.5152], ["O", 0.251, 0.441, 0.826], ["O", 0.8087, 0.9681, 0.7253], ["Zr", 0.7675, 0.6131, 0.5231], ["O", 0.4498, 0.9965, 0.8863], ["O", 0.446, 0.6909, 0.6208], ["O", 0.6491, 0.8906, 0.3258], ["O", 0.0179, 0.6936, 0.1343], ["O", 0.797, 0.2159, 0.6036], ["Zr", 0.2189, 0.0115, 0.1066], ["O", 0.2969, 0.2807, 0.3773], ["O", 0.8795, 0.1671, 0.1069], ["Zr", 0.5891, 0.1331, 0.5686], ["O", 0.0529, 0.4549, 0.7129], ["O", 0.3868, 0.0212, 0.1395], ["O", 0.36, 0.7958, 0.8934], ["O", 0.1878, 0.7981, 0.5161], ["Zr", 0.1479, 0.9571, 0.4134], ["O", 0.7155, 0.7775, 0.5221], ["O", 0.7446, 0.1908, 0.3306], ["O", 0.0558, 0.5314, 0.9093], ["Zr", 0.4327, 0.382, 0.3807], ["Zr", 0.0268, 0.2798, 0.0749], ["Zr", 0.7391, 0.871, 0.1533], ["O", 0.4291, 0.4819, 0.5209], ["O", 0.1293, 0.1425, 0.0307], ["O", 0.7628, 0.7098, 0.1979], ["O", 0.5989, 0.2457, 0.7433], ["Zr", 0.4828, 0.9612, 0.2923], ["O", 0.4548, 0.504, 0.7461], ["Zr", 0.1369, 0.2249, 0.3861], ["O", 0.7239, 0.0177, 0.0203], ["O", 0.7951, 0.7244, 0.7882], ["O", 0.4294, 0.11, 0.6157], ["O", 0.8598, 0.9661, 0.2308], ["O", 0.5328, 0.1097, 0.3947], ["Zr", 0.1011, 0.1123, 0.8396], ["Si", 0.2999, 0.0711, 0.6474], ["O", 0.5174, 0.9014, 0.4917], ["O", 0.3275, 0.9242, 0.3716], ["Zr", 0.9647, 0.5422, 0.0758], ["Si", 0.7552, 0.7018, 0.9225], ["O", 0.24, 0.1477, 0.7459], ["O", 0.0265, 0.245, 0.2524], ["Zr", 0.4579, 0.706, 0.0013], ["Zr", 0.9558, 0.3357, 0.6213], ["O", 0.807, 0.2024, 0.8965], ["Si", 0.3355, 0.9251, 0.8475], ["O", 0.5851, 0.2965, 0.5174], ["O", 0.8103, 0.8157, 0.9868], ["Zr", 0.539, 0.0371, 0.028], ["Zr", 0.0165, 0.745, 0.4888], ["O", 0.6216, 0.687, 0.9498], ["O", 0.5506, 0.3081, 0.277], ["O", 0.0809, 0.2985, 0.8873], ["Zr", 0.9452, 0.6089, 0.7851], ["Si", 0.384, 0.4623, 0.8579], ["O", 0.8367, 0.3949, 0.7726], ["O", 0.0305, 0.9813, 0.7413], ["Si", 0.5671, 0.2864, 0.8766], ["O", 0.5635, 0.8774, 0.1155], ["O", 0.9767, 0.9009, 0.5228], ["Zr", 0.8926, 0.1218, 0.2848], ["Si", 0.1151, 0.4258, 0.8379], ["O", 0.3169, 0.9368, 0.7033], ["Si", 0.8021, 0.3441, 0.9001], ["Si", 0.4842, 0.5579, 0.622], ["Si", 0.1188, 0.7521, 0.207], ["O", 0.1659, 0.0596, 0.272], ["O", 0.8265, 0.4419, 0.5545], ["O", 0.3792, 0.5017, 0.2737], ["O", 0.1802, 0.8501, 0.1297], ["Si", 0.805, 0.609, 0.2842], ["O", 0.0612, 0.3319, 0.4897], ["O", 0.9999, 0.1849, 0.6951], ["Zr", 0.693, 0.3632, 0.6379], ["O", 0.9317, 0.6474, 0.6075], ["O", 0.5743, 0.1909, 0.9737], ["O", 0.7149, 0.0093, 0.5188], ["O", 0.2228, 0.9811, 0.9142], ["Si", 0.8315, 0.1015, 0.9915], ["O", 0.6666, 0.3834, 0.9078], ["O", 0.3986, 0.5544, 0.96], ["O", 0.8647, 0.5083, 0.2122], ["O", 0.9402, 0.0275, 0.9401], ["O", 0.088, 0.4286, 0.1136], ["O", 0.3895, 0.6963, 0.3881], ["O", 0.0004, 0.0963, 0.4295], ["Zr", 0.9064, 0.0504, 0.6166], ["O", 0.7028, 0.5677, 0.3711], ["O", 0.5872, 0.09, 0.1974], ["O", 0.2079, 0.6547, 0.2548], ["O", 0.0696, 0.8175, 0.3233], ["O", 0.0216, 0.751, 0.8139], ["O", 0.2162, 0.0704, 0.5323]]}, "structure_after_r2scan": {"lattice_angstrom": [[10.527, 0.011, -0.132], [0.011, 12.382, -0.028], [-0.132, -0.028, 11.404]], "sites_fractional": [["O", 0.4289, 0.6983, 0.1701], ["Si", 0.3651, 0.6417, 0.2815], ["Zr", 0.9243, 0.8894, 0.8353], ["O", 0.8938, 0.3682, 0.0001], ["Si", 0.6778, 0.8786, 0.4666], ["O", 0.8463, 0.6014, 0.9313], ["O", 0.9035, 0.6315, 0.3768], ["Si", 0.5976, 0.1796, 0.2788], ["O", 0.4542, 0.3911, 0.9487], ["O", 0.6275, 0.6338, 0.6278], ["Zr", 0.3713, 0.7964, 0.5267], ["O", 0.2709, 0.4494, 0.7961], ["O", 0.8095, 0.9647, 0.7269], ["Zr", 0.7676, 0.5994, 0.5207], ["O", 0.4742, 0.9628, 0.8621], ["O", 0.3775, 0.6727, 0.6435], ["O", 0.6342, 0.8876, 0.3246], ["O", 0.0143, 0.6758, 0.1307], ["O", 0.7867, 0.1927, 0.6041], ["Zr", 0.1766, 0.9952, 0.0849], ["O", 0.3009, 0.3088, 0.4115], ["O", 0.8886, 0.163, 0.1117], ["Zr", 0.6237, 0.1318, 0.5283], ["O", 0.0278, 0.447, 0.7194], ["O", 0.3618, 0.0115, 0.1242], ["O", 0.3292, 0.8004, 0.8797], ["O", 0.1788, 0.8033, 0.506], ["Zr", 0.1403, 0.9583, 0.4114], ["O", 0.7804, 0.7821, 0.4868], ["O", 0.7389, 0.178, 0.3416], ["O", 0.0785, 0.5358, 0.9071], ["Zr", 0.4539, 0.3912, 0.3873], ["Zr", 0.0462, 0.2828, 0.0833], ["Zr", 0.7379, 0.859, 0.1539], ["O", 0.4813, 0.4808, 0.5517], ["O", 0.1418, 0.1519, 0.0234], ["O", 0.7487, 0.711, 0.2073], ["O", 0.5355, 0.2806, 0.769], ["Zr", 0.4693, 0.9639, 0.2682], ["O", 0.5031, 0.5103, 0.7644], ["Zr", 0.1344, 0.2373, 0.4235], ["O", 0.7237, 0.0282, 0.9908], ["O", 0.8109, 0.742, 0.7856], ["O", 0.4749, 0.0892, 0.615], ["O", 0.8508, 0.9684, 0.2251], ["O", 0.5138, 0.1036, 0.3722], ["Zr", 0.1243, 0.1372, 0.8328], ["Si", 0.3268, 0.0691, 0.635], ["O", 0.5461, 0.8657, 0.5338], ["O", 0.3311, 0.919, 0.3738], ["Zr", 0.968, 0.5316, 0.069], ["Si", 0.7601, 0.7111, 0.9157], ["O", 0.275, 0.1482, 0.7359], ["O", 0.0498, 0.2389, 0.2631], ["Zr", 0.4422, 0.73, 0.0013], ["Zr", 0.9202, 0.3291, 0.6327], ["O", 0.8748, 0.1805, 0.8943], ["Si", 0.3324, 0.9205, 0.8295], ["O", 0.5707, 0.2933, 0.515], ["O", 0.817, 0.8152, 0.9903], ["Zr", 0.5302, 0.0387, 0.0052], ["Zr", 0.9888, 0.7593, 0.4767], ["O", 0.6126, 0.6998, 0.9382], ["O", 0.5386, 0.2973, 0.2663], ["O", 0.111, 0.3118, 0.891], ["Zr", 0.9712, 0.6327, 0.7821], ["Si", 0.3975, 0.4871, 0.8689], ["O", 0.7837, 0.3547, 0.7812], ["O", 0.0407, 0.0042, 0.7506], ["Si", 0.523, 0.2802, 0.9107], ["O", 0.552, 0.885, 0.1025], ["O", 0.986, 0.9187, 0.5203], ["Zr", 0.906, 0.1096, 0.2839], ["Si", 0.1246, 0.4299, 0.8322], ["O", 0.3145, 0.9403, 0.6839], ["Si", 0.8029, 0.3013, 0.9091], ["Si", 0.4873, 0.5855, 0.6416], ["Si", 0.1137, 0.7482, 0.2052], ["O", 0.1089, 0.0268, 0.2513], ["O", 0.7758, 0.4428, 0.5795], ["O", 0.3919, 0.514, 0.2942], ["O", 0.1768, 0.8357, 0.1185], ["Si", 0.791, 0.6023, 0.2767], ["O", 0.023, 0.3407, 0.4917], ["O", 0.0178, 0.1967, 0.6859], ["Zr", 0.6131, 0.3798, 0.6578], ["O", 0.9448, 0.6437, 0.6032], ["O", 0.4512, 0.1779, 0.9601], ["O", 0.7397, 0.9981, 0.499], ["O", 0.2277, 0.9919, 0.9013], ["Si", 0.8585, 0.0875, 0.9972], ["O", 0.6675, 0.2786, 0.9676], ["O", 0.3756, 0.5899, 0.9487], ["O", 0.8339, 0.5109, 0.187], ["O", 0.9702, 0.9978, 0.9783], ["O", 0.1009, 0.4269, 0.1219], ["O", 0.4176, 0.6993, 0.4012], ["O", 0.0017, 0.105, 0.4428], ["Zr", 0.9146, 0.0516, 0.6182], ["O", 0.6821, 0.562, 0.3671], ["O", 0.5882, 0.0935, 0.1737], ["O", 0.2135, 0.6662, 0.2688], ["O", 0.047, 0.816, 0.3128], ["O", 0.0523, 0.7685, 0.8063], ["O", 0.2352, 0.082, 0.5165]]}, "run_times": ["r²SCAN and HSE06 on the channel's crystal in our DFT code (8 atoms): 8 s on 16 vCPUs (Intel Xeon).", "melt, quench and vibrations of the glass with PET-MAD, 6 runs (105 atoms): 1,181 to 1,304 s each on 4 vCPUs (Intel Xeon).", "r²SCAN relaxation of the glass in our DFT code, 6 runs (105 atoms): 92 to 478 s each on 16 vCPUs (AMD EPYC, Intel Xeon).", "levels of the glass in our DFT code, once with HSE06 and twice with dielectric-dependent PBE0, 6 runs (105 atoms): 206 to 408 s each on 16 vCPUs (AMD EPYC, Intel Xeon).", "melt and quench of the insulator on the channel with PET-MAD, 10 runs (279 atoms): 1,068 to 6,969 s each on 16 vCPUs (AMD EPYC).", "r²SCAN relaxation of the stack in our DFT code, 10 runs (375 atoms): 215 to 533 s each on 16 vCPUs (AMD EPYC, Intel Xeon)."]}